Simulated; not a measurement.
{"material": "P3₁21 GeO₂(10-11) on P6₃/mmc Co(10-10)", "what": "A dielectric film's permittivity, and the inverse capacitance of its ideal interface, calculated in r²SCAN+rVV10", "check_against_measurements": "The interface capacitance from this method failed its check against measurements, so it is only an ideal, abrupt interface's and shouldn't be taken for a real device's. On six measured capacitors it did worse than guessing, being about 60 m²/F too low for two of amorphous Al₂O₃, for which sapphire stood in, and from 7 too low to 9 too high for the others. The permittivities were far better than guessing, but also missed the bars that were set beforehand: the static one through a few crystals with soft modes, and the electronic one narrowly.", "cell": {"method": "Both lattices are from r²SCAN+rVV10 in VASP, and the electrode is strained to fit the film. This is the pair's smallest fit, whose faces needn't be those that would grow. The learned potential PET-MAD, with D3's dispersion, relaxed 32 placings and chose the endings and how the two lie. The potential has no spin, so it held the electrode rigid, with stand-ins for any Fe or Co. r²SCAN+rVV10 in our DFT code then relaxed the stack to 0.01 eV/Å, within any symmetry that it nearly had, and with the electrode's last 3 Å held where that potential left it. In DFT the electrode started as a ferromagnet. It wasn't searched for unstable modes, and nothing tests whether the two would react.", "film": {"bulk_lattice_lengths_A": [4.927, 4.927, 5.651], "atoms": 126, "thickness_between_outer_atoms_A": 22.9, "plane_at_the_interface_before_relaxing": "2 O"}, "electrode": {"bulk_lattice_lengths_A": [2.466, 2.466, 4.003], "atoms": 70, "thickness_between_outer_atoms_A": 9.5, "plane_at_the_interface_before_relaxing": "7 Co", "strain_in_the_plane": "+5.0% and −3.8%"}, "shortest_distance_across": "1.95 Å, from the electrode's Co to the film's O"}, "with_frozen_ions": {"method": "r²SCAN+rVV10, with electrons and then holes drawn in by a charged sheet over the film. The ions are frozen.", "program": "our DFT code", "no_value": "The gate changed the filling of the film's own levels by more than our limit, which is 2% of the added carriers, with both electrons and holes. That says nothing of a real stack's leakage, since this functional's gaps are too narrow and the levels may belong to the film's cut faces."}, "bulk_crystal": {"method": "The dielectric response of the film's bulk crystal in r²SCAN+rVV10, along the film's normal, at 0 K and in a fixed cell", "program": "our DFT code", "known_error": "Against measurements, the electronic value was 5% too high on average (41 crystals). The static one was a median of 5% off (43), but up to 60% too high where a mode is soft, and over three times too high in rutile.", "pressure_at_this_lattice_GPa": -0.1, "static_permittivity": 6.07, "electronic_permittivity": 3.02}, "structure": {"about": "As relaxed above. The first 126 atoms are the film's.", "cell_in_the_plane_A": [[4.927, 0.0], [0.0, 14.162]], "symbols": "O O Ge O Ge O Ge O O O O Ge O Ge O Ge O O O O Ge O Ge O Ge O O O O Ge O Ge O Ge O O O O Ge O Ge O Ge O O O O Ge O Ge O Ge O O O O Ge O Ge O Ge O O O O Ge O Ge O Ge O O O O Ge O Ge O Ge O O O O Ge O Ge O Ge O O O O Ge O Ge O Ge O O O O Ge O Ge O Ge O O O O Ge O Ge O Ge O O O O Ge O Ge O Ge O O Co Co Co Co Co Co Co Co Co Co Co Co Co Co Co Co Co Co Co Co Co Co Co Co Co Co Co Co Co Co Co Co Co Co Co Co Co Co Co Co Co Co Co Co Co Co Co Co Co Co Co Co Co Co Co Co Co Co Co Co Co Co Co Co Co Co Co Co Co Co", "positions_A": "1.92 6.50 39.37; 2.30 1.55 38.80; 4.22 4.61 37.48; 5.06 3.31 38.24; 3.38 0.20 38.33; 2.55 4.30 37.62; 1.73 2.76 37.76; 4.67 6.23 37.32; 4.06 0.96 36.81; 1.65 2.29 36.05; 4.51 4.23 35.50; 3.84 0.30 35.24; 2.24 5.85 35.01; 0.56 2.82 34.83; 4.75 7.05 34.51; 3.85 5.58 34.44; 4.43 1.59 34.19; 1.48 3.39 33.47; 3.96 4.91 32.84; 2.03 6.74 32.03; 1.37 2.78 31.83; 2.19 1.26 31.62; 2.99 5.39 31.47; 4.66 2.51 31.31; 3.84 0.98 31.12; 2.00 4.09 30.87; 4.06 5.80 30.15; 4.01 0.45 29.46; 2.01 2.21 28.64; 3.86 5.32 28.47; 4.67 3.79 28.17; 3.02 0.88 28.10; 2.20 5.07 27.99; 1.40 3.54 27.70; 4.47 6.64 27.52; 4.07 1.30 26.78; 1.60 3.08 26.02; 4.48 4.80 25.20; 3.89 0.81 25.11; 2.21 6.36 24.72; 0.56 3.47 24.68; 2.22 0.56 24.66; 3.86 6.11 24.23; 4.50 2.13 24.15; 1.57 3.86 23.31; 4.07 5.60 22.56; 4.41 0.29 21.88; 1.34 3.39 21.65; 2.14 1.86 21.36; 3.05 5.97 21.20; 4.61 3.13 21.18; 3.79 1.60 20.90; 1.98 4.69 20.68; 4.08 6.26 19.82; 3.98 1.13 19.22; 1.91 2.83 18.23; 3.92 5.86 18.12; 4.71 4.40 17.55; 2.94 1.47 17.87; 2.29 5.65 17.50; 1.49 4.04 16.96; 1.95 0.05 17.35; 3.86 1.84 16.43; 4.38 13.58 39.37; 4.76 8.63 38.80; 1.76 11.69 37.48; 2.60 10.39 38.24; 0.91 7.28 38.33; 5.02 11.38 37.62; 4.19 9.84 37.76; 2.21 13.31 37.31; 1.60 8.04 36.81; 4.11 9.37 36.04; 2.05 11.31 35.49; 1.38 7.38 35.24; 4.71 12.93 35.01; 3.02 9.90 34.83; 2.29 14.13 34.51; 1.39 12.66 34.44; 1.97 8.67 34.19; 3.95 10.46 33.47; 1.50 11.98 32.84; 4.49 13.81 32.05; 3.83 9.86 31.82; 4.66 8.34 31.60; 0.53 12.48 31.47; 2.20 9.59 31.30; 1.38 8.06 31.09; 4.46 11.17 30.86; 1.59 12.89 30.15; 1.56 7.53 29.43; 4.51 9.29 28.65; 1.41 12.39 28.48; 2.23 10.87 28.20; 0.56 7.95 28.07; 4.69 12.14 27.98; 3.88 10.61 27.71; 2.03 13.72 27.53; 1.59 8.34 26.72; 4.05 10.10 26.05; 2.05 11.85 25.26; 1.40 7.87 25.05; 4.69 13.44 24.83; 3.04 10.52 24.69; 4.68 7.63 24.54; 1.42 13.20 24.36; 2.03 9.21 24.12; 4.10 10.92 23.37; 1.61 12.77 22.68; 2.12 7.34 21.76; 3.94 10.45 21.69; 4.74 8.92 21.37; 0.55 13.17 21.36; 2.27 10.21 21.26; 1.48 8.70 20.89; 4.57 11.79 20.79; 1.53 13.63 20.00; 1.61 8.27 19.20; 4.29 9.94 18.46; 1.26 12.93 18.42; 2.10 11.43 18.24; 0.49 8.73 17.96; 4.52 12.77 18.01; 3.68 11.28 17.38; 4.62 7.27 17.32; 1.27 9.16 16.44; 4.38 13.69 6.00; 1.91 13.69 6.71; 3.67 0.54 8.12; 1.21 0.54 8.83; 4.33 13.72 10.24; 1.93 13.71 10.99; 3.68 0.64 12.39; 1.26 0.56 13.20; 4.37 13.70 14.45; 1.93 13.69 15.33; 0.86 11.66 6.00; 3.32 11.66 6.71; 0.15 12.68 8.12; 2.62 12.68 8.83; 0.82 11.69 10.25; 3.34 11.67 10.96; 0.10 12.73 12.35; 2.63 12.72 13.07; 0.90 11.80 14.44; 3.40 11.70 15.10; 2.27 9.64 6.00; 4.73 9.64 6.71; 1.56 10.65 8.12; 4.02 10.65 8.83; 2.22 9.65 10.25; 4.76 9.63 10.97; 1.53 10.68 12.38; 4.05 10.65 13.07; 2.24 9.71 14.53; 4.74 9.79 15.21; 0.15 5.59 6.00; 2.62 5.59 6.71; 4.38 6.61 8.12; 1.91 6.61 8.83; 0.10 5.60 10.26; 2.65 5.58 11.00; 4.33 6.62 12.40; 1.92 6.62 13.13; 0.13 5.60 14.49; 2.61 5.69 15.19; 3.67 7.62 6.00; 1.21 7.62 6.71; 2.97 8.63 8.12; 0.51 8.63 8.83; 3.62 7.62 10.26; 1.23 7.60 10.98; 2.92 8.66 12.38; 0.53 8.63 13.14; 3.65 7.69 14.48; 1.15 7.61 15.24; 1.56 3.57 6.00; 4.02 3.57 6.71; 0.86 4.58 8.12; 3.32 4.58 8.83; 1.52 3.59 10.26; 4.05 3.55 11.03; 0.85 4.60 12.41; 3.32 4.58 13.19; 1.58 3.61 14.66; 3.96 3.65 15.46; 2.97 1.55 6.00; 0.51 1.55 6.71; 2.27 2.56 8.12; 4.73 2.56 8.83; 2.92 1.58 10.25; 0.53 1.55 11.02; 2.23 2.61 12.43; 4.75 2.62 13.26; 2.97 1.57 14.55; 0.47 1.53 15.28"}, "run_times": ["structure search with the learned potential PET-MAD and D3 (196 atoms): 458 s on 16 vCPUs (Intel Xeon).", "r²SCAN+rVV10 relaxation of the stack in our DFT code (196 atoms): 1,989 s on 60 vCPUs (Intel Xeon).", "r²SCAN+rVV10 gating of the stack with frozen ions in our DFT code, 2 runs (196 atoms): 1,722 to 1,994 s each on 60 vCPUs (Intel Xeon).", "r²SCAN+rVV10 dielectric response of the bulk crystal in our DFT code (9 atoms): 50 s on 16 vCPUs (AMD EPYC)."]}